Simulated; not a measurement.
{"formula": "CrVMoO7", "space_group": "P-1", "property": "magnetic ground state among collinear orders", "method": {"name": "r²SCAN+U (U = 1 eV on Cr, 1 eV on V and 2.7 eV on Mo)", "program": "dft", "known_error": "On oxides and halides with a U in our tests, it told rightly whether a magnet has a net moment or is an antiferromagnet in 158 of 184, missed measured ordered moments by 0.3 μB on average, and gave an order to 10 of 11 that really have none."}, "notes": ["The moments are spins alone, and a site's is that within a sphere whose radius is about 0.4 of its atom's shortest bond.", "In our tests on oxides, the gap in r²SCAN with a U missed measured ones by 0.5 eV on average, and was about as often too wide as too narrow."], "caution": "Some of these results are doubtful; see the notes after them.", "values": {"magnetic_order": "antiferromagnetic", "kind_of_order_is_decided_in_this_method": true, "net_moment_μB_per_formula_unit": 0.0, "site_moments_μB": {"Cr": [2.34, -2.34]}, "list_of_orders": [{"order": "the ground state's order (spins opposed in none of the Cr–Cr pairs at 3.04 Å, all at 4.93 Å, none at 5.24 Å, all at 5.26 Å and all at 7.21 Å)", "energy_meV_per_magnetic_atom": -5.3}, {"order": "spins opposed in none of the Cr–Cr pairs at 3.04 Å, all at 4.93 Å, none at 5.24 Å, all at 5.26 Å and none at 7.21 Å", "energy_meV_per_magnetic_atom": -4.6}, {"order": "spins opposed in none of the Cr–Cr pairs at 3.04 Å, all at 4.93 Å, all at 5.24 Å, none at 5.26 Å and all at 7.21 Å", "energy_meV_per_magnetic_atom": -2.6}, {"order": "spins opposed in none of the Cr–Cr pairs at 3.04 Å, all at 4.93 Å, all at 5.24 Å, none at 5.26 Å and none at 7.21 Å", "energy_meV_per_magnetic_atom": -1.7}, {"order": "spins opposed in all of the Cr–Cr pairs at 3.04 Å, none at 4.93 Å, none at 5.24 Å, all at 5.26 Å and none at 7.21 Å", "energy_meV_per_magnetic_atom": -0.9}, {"order": "parallel spins", "energy_meV_per_magnetic_atom": 0}]}, "structure": {"cell": {"a": 5.522, "b": 6.608, "c": 7.867, "alpha": 83.85, "beta": 90.49, "gamma": 78.25}, "sites": [["Cr", "2i", 0.1732, 0.3124, 0.0951], ["V", "2i", 0.3112, 0.7604, 0.164], ["Mo", "2i", 0.2875, 0.7898, 0.6091], ["O", "2i", 0.0591, 0.6822, 0.7181], ["O", "2i", 0.108, 0.6234, 0.0745], ["O", "2i", 0.2062, 0.0123, 0.1119], ["O", "2i", 0.2092, 0.0539, 0.5972], ["O", "2i", 0.3366, 0.7034, 0.3926], ["O", "2i", 0.4105, 0.3093, 0.9149], ["O", "2i", 0.437, 0.2911, 0.2649]], "relaxed_in": "r²SCAN+U (U = 1 eV on Cr, 1 eV on V and 2.7 eV on Mo)", "starting_structure": "a measured one from the Crystallography Open Database"}, "measured": ["The measured magnetic order of its Cr atoms is antiferromagnetic, at 5 K, by neutron diffraction, on a powder (Hase et al., Physical Review B, 2017).", "A real order can be non-collinear, or repeat over a longer distance than any of the few arrangements that are calculated."], "ground_state": {"method": "r²SCAN+U", "program": "dft", "energy_above_hull_meV_per_atom": 5}, "notes_on_the_results": {"notes": ["By their coarse meshes of k-points, the list's energies can be several meV off.", "Spins are parallel out to 3.04 Å, and opposed in all of the Cr–Cr pairs at 4.93 Å and in none at 5.24 Å. The spins form (101) layers 2.0 to 2.4 Å apart, two up and two down.", "This is the lowest state found from 17 collinear starts. The list's distances and energies, per Cr, are from rougher runs with fewer k-points, on the structure relaxed from parallel spins. With the full k-points, and relaxed only where that promised a gain, this state lies 5.2 meV per Cr below parallel spins. The list leaves out further states, from −1.0 up."]}}